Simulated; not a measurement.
{"series": "Responses to fields and strains: Fluorite oxides with 6 Lu on cation sites and 3 anion vacancies, in a cell of 32 formula units, stress-free", "what_changes": "the host", "about": "These values are gathered from the members' own records, and the series may have further members that aren't given here. A pair of members is compared in the methods that have both. The methods disagree on it if two put it in opposite orders, each by more than any stated margin, and it's otherwise too close to tell if one is within that margin. Signs are counted likewise. A percentage is null where the mean size is within the margin. Agreement between methods doesn't show that they're right.", "quantities": [{"quantity": "the polar phase's mean static permittivity", "methods_and_checks": ["DFT, for one domain at 0 K, from structures that the learned potential PET-MAD proposed. Each functional has its own relaxations. Against measurements, the static permittivity of stress-free cells in r²SCAN+rVV10 had errors of −31 to +145% (8 values) in HfO2 and its alloys and −11 to +27% (6 values) in ZrO2 and its alloys."], "members": [{"member": "Hf0.5Zr0.5O2", "note": "In every method the polar cell lies 32 to 34% of the way from the pure phase to the tetragonal phase, so its piezoelectric constants can be far from an undistorted one's.", "r²SCAN+rVV10": 23.8, "r²SCAN": 24.3, "PBEsol": 25.4, "LDA": 25.4, "HSE06": 23.5}, {"member": "HfO2", "note": "In every method the polar cell lies 38 to 39% of the way from the pure phase to the tetragonal phase, so its piezoelectric constants can be far from an undistorted one's. Of two searches for the stress-free polar phase, before any neutral vacancy was added, the less distorted cell was kept, which lay 39% of the way to another phase or variant. The other, at 44%, was 16 meV per formula unit lower in r²SCAN+rVV10.", "r²SCAN+rVV10": 23.8, "r²SCAN": 23.6, "PBEsol": 25.1, "HSE06": 22.7}, {"member": "ZrO2", "note": "In every method the polar cell lies 37 to 40% of the way from the pure phase to the tetragonal phase, so its piezoelectric constants can be far from an undistorted one's.", "r²SCAN+rVV10": 27.9, "r²SCAN": 29.1, "PBEsol": 29.6, "LDA": 27.9, "HSE06": 28.2}], "agreement": {"margin": 0.3, "all methods": {"on_each_member's_sign": {"agree": 3, "disagree": 0}, "on_each_pair's_order": {"agree": 2, "disagree": 0, "too_close_to_tell": 1}}, "r²SCAN against r²SCAN+rVV10": {"on_each_member's_sign": {"agree": 3, "disagree": 0}, "on_each_pair's_order": {"agree": 2, "disagree": 0, "too_close_to_tell": 1}, "mean_difference": 0.5, "mean_absolute_difference_as_percent_of_the_mean_size": 2.5, "mean_absolute_difference_in_changes_between_members_as_percent_of_their_mean_size": 34.1}, "PBEsol against r²SCAN+rVV10": {"on_each_member's_sign": {"agree": 3, "disagree": 0}, "on_each_pair's_order": {"agree": 2, "disagree": 0, "too_close_to_tell": 1}, "mean_difference": 1.53, "mean_absolute_difference_as_percent_of_the_mean_size": 6.1, "mean_absolute_difference_in_changes_between_members_as_percent_of_their_mean_size": 9.8}, "HSE06 against r²SCAN+rVV10": {"on_each_member's_sign": {"agree": 3, "disagree": 0}, "on_each_pair's_order": {"agree": 2, "disagree": 0, "too_close_to_tell": 1}, "mean_difference": -0.367, "mean_absolute_difference_as_percent_of_the_mean_size": 2.3, "mean_absolute_difference_in_changes_between_members_as_percent_of_their_mean_size": 34.1}, "LDA against r²SCAN+rVV10": {"on_each_member's_sign": {"agree": 2, "disagree": 0}, "on_each_pair's_order": {"agree": 1, "disagree": 0}, "mean_difference": 0.8, "mean_absolute_difference_as_percent_of_the_mean_size": 3.1, "mean_absolute_difference_in_changes_between_members_as_percent_of_their_mean_size": 39.0}}}, {"quantity": "the polar phase's e33, in C/m²", "methods_and_checks": ["DFT, for one domain at 0 K, from structures that the learned potential PET-MAD proposed. Each functional has its own relaxations. Signs are for an axis along the polarisation, as counted from the fluorite structure. This quantity wasn't checked against measurements in HfO2 or ZrO2."], "members": [{"member": "Hf0.5Zr0.5O2", "note": "In every method the polar cell lies 32 to 34% of the way from the pure phase to the tetragonal phase, so its piezoelectric constants can be far from an undistorted one's.", "r²SCAN": -0.33, "PBEsol": -0.41, "LDA": -0.46, "HSE06": -0.26}, {"member": "HfO2", "note": "In every method the polar cell lies 38 to 39% of the way from the pure phase to the tetragonal phase, so its piezoelectric constants can be far from an undistorted one's. Of two searches for the stress-free polar phase, before any neutral vacancy was added, the less distorted cell was kept, which lay 39% of the way to another phase or variant. The other, at 44%, was 16 meV per formula unit lower in r²SCAN+rVV10.", "r²SCAN": 0.15, "PBEsol": 0.19, "HSE06": 0.19}, {"member": "ZrO2", "note": "In every method the polar cell lies 37 to 40% of the way from the pure phase to the tetragonal phase, so its piezoelectric constants can be far from an undistorted one's.", "r²SCAN": 0.28, "PBEsol": 0.31, "LDA": -0.16, "HSE06": 0.38}]}, {"quantity": "the polar phase's d33 with its plane clamped, in pm/V", "methods_and_checks": ["DFT, for one domain at 0 K, from structures that the learned potential PET-MAD proposed. Each functional has its own relaxations. Signs are for an axis along the polarisation, as counted from the fluorite structure. This quantity wasn't checked against measurements in HfO2 or ZrO2."], "members": [{"member": "Hf0.5Zr0.5O2", "note": "In every method the polar cell lies 32 to 34% of the way from the pure phase to the tetragonal phase, so its piezoelectric constants can be far from an undistorted one's.", "r²SCAN": -0.87, "PBEsol": -1.11, "LDA": -1.19, "HSE06": -0.68}, {"member": "HfO2", "note": "In every method the polar cell lies 38 to 39% of the way from the pure phase to the tetragonal phase, so its piezoelectric constants can be far from an undistorted one's. Of two searches for the stress-free polar phase, before any neutral vacancy was added, the less distorted cell was kept, which lay 39% of the way to another phase or variant. The other, at 44%, was 16 meV per formula unit lower in r²SCAN+rVV10.", "r²SCAN": 0.49, "PBEsol": 0.74, "HSE06": 0.6}, {"member": "ZrO2", "note": "In every method the polar cell lies 37 to 40% of the way from the pure phase to the tetragonal phase, so its piezoelectric constants can be far from an undistorted one's.", "r²SCAN": 0.79, "PBEsol": 0.9, "LDA": -0.37, "HSE06": 1.03}]}, {"quantity": "the tetragonal phase's mean static permittivity", "methods_and_checks": ["DFT, for one domain at 0 K, from structures that the learned potential PET-MAD proposed. Each functional has its own relaxations. Against measurements, the static permittivity of stress-free cells in r²SCAN+rVV10 had errors of −31 to +145% (8 values) in HfO2 and its alloys and −11 to +27% (6 values) in ZrO2 and its alloys."], "members": [{"member": "Hf0.5Zr0.5O2", "note": "In r²SCAN+rVV10 it's nearer to the cubic phase than to the tetragonal one. In r²SCAN, PBEsol and HSE06 the tetragonal cell has distorted with the cell's own period, and only 43 to 74% of the Hf and Zr that could have eight bonds keep them. That can halve its permittivity.", "r²SCAN+rVV10": 31.1, "r²SCAN": 31.0, "PBEsol": 33.6, "LDA": 30.1, "HSE06": 28.7}, {"member": "HfO2", "note": "In r²SCAN+rVV10 it's nearer to the cubic phase than to the tetragonal one. In every method the tetragonal cell has distorted with the cell's own period, and only 49 to 62% of the Hf and Zr that could have eight bonds keep them. That can halve its permittivity.", "r²SCAN+rVV10": 26.5, "r²SCAN": 27.9, "PBEsol": 28.2, "LDA": 26.8, "HSE06": 26.8}, {"member": "ZrO2", "note": "In r²SCAN+rVV10 it's nearer to the cubic phase than to the tetragonal one. In r²SCAN and HSE06 the tetragonal cell has distorted with the cell's own period, and only 55 to 62% of the Hf and Zr that could have eight bonds keep them. That can halve its permittivity. The other methods are in a less distorted form.", "r²SCAN+rVV10": 35.0, "r²SCAN": 32.8, "PBEsol": 37.5, "LDA": 29.5, "HSE06": 30.8}], "agreement": {"margin": 0.3, "all methods": {"on_each_member's_sign": {"agree": 3, "disagree": 0}, "on_each_pair's_order": {"agree": 2, "disagree": 1}}, "r²SCAN against r²SCAN+rVV10": {"on_each_member's_sign": {"agree": 3, "disagree": 0}, "on_each_pair's_order": {"agree": 3, "disagree": 0}, "mean_difference": -0.3, "mean_absolute_difference_as_percent_of_the_mean_size": 4.0, "mean_absolute_difference_in_changes_between_members_as_percent_of_their_mean_size": 42.4}, "PBEsol against r²SCAN+rVV10": {"on_each_member's_sign": {"agree": 3, "disagree": 0}, "on_each_pair's_order": {"agree": 3, "disagree": 0}, "mean_difference": 2.23, "mean_absolute_difference_as_percent_of_the_mean_size": 7.2, "mean_absolute_difference_in_changes_between_members_as_percent_of_their_mean_size": 9.4}, "LDA against r²SCAN+rVV10": {"on_each_member's_sign": {"agree": 3, "disagree": 0}, "on_each_pair's_order": {"agree": 2, "disagree": 1}, "mean_difference": -2.07, "mean_absolute_difference_as_percent_of_the_mean_size": 7.3, "mean_absolute_difference_in_changes_between_members_as_percent_of_their_mean_size": 68.2}, "HSE06 against r²SCAN+rVV10": {"on_each_member's_sign": {"agree": 3, "disagree": 0}, "on_each_pair's_order": {"agree": 3, "disagree": 0}, "mean_difference": -2.1, "mean_absolute_difference_as_percent_of_the_mean_size": 7.5, "mean_absolute_difference_in_changes_between_members_as_percent_of_their_mean_size": 52.9}}}, {"quantity": "the monoclinic phase's mean static permittivity", "methods_and_checks": ["DFT, for one domain at 0 K, from structures that the learned potential PET-MAD proposed. Each functional has its own relaxations. Against measurements, the static permittivity of stress-free cells in r²SCAN+rVV10 had errors of −31 to +145% (8 values) in HfO2 and its alloys and −11 to +27% (6 values) in ZrO2 and its alloys."], "members": [{"member": "Hf0.5Zr0.5O2", "note": "In r²SCAN+rVV10 and HSE06 the monoclinic cell lies 25% of the way from the pure phase to the tetragonal phase, so its permittivity can be far from an undistorted one's.", "r²SCAN+rVV10": 17.8, "r²SCAN": 18.1, "PBEsol": 18.7, "LDA": 17.8, "HSE06": 17.5}, {"member": "HfO2", "r²SCAN+rVV10": 16.3, "r²SCAN": 16.6, "PBEsol": 17.1, "LDA": 16.4, "HSE06": 16.0}, {"member": "ZrO2", "note": "In every method the monoclinic cell lies 27 to 33% of the way from the pure phase to the tetragonal phase, so its permittivity can be far from an undistorted one's.", "r²SCAN+rVV10": 19.5, "r²SCAN": 19.7, "PBEsol": 20.2, "LDA": 19.1, "HSE06": 19.2}], "agreement": {"margin": 0.2, "all methods": {"on_each_member's_sign": {"agree": 3, "disagree": 0}, "on_each_pair's_order": {"agree": 3, "disagree": 0}}, "r²SCAN against r²SCAN+rVV10": {"on_each_member's_sign": {"agree": 3, "disagree": 0}, "on_each_pair's_order": {"agree": 3, "disagree": 0}, "mean_difference": 0.267, "mean_absolute_difference_as_percent_of_the_mean_size": 1.5, "mean_absolute_difference_in_changes_between_members_as_percent_of_their_mean_size": 3.1}, "PBEsol against r²SCAN+rVV10": {"on_each_member's_sign": {"agree": 3, "disagree": 0}, "on_each_pair's_order": {"agree": 3, "disagree": 0}, "mean_difference": 0.8, "mean_absolute_difference_as_percent_of_the_mean_size": 4.5, "mean_absolute_difference_in_changes_between_members_as_percent_of_their_mean_size": 6.2}, "LDA against r²SCAN+rVV10": {"on_each_member's_sign": {"agree": 3, "disagree": 0}, "on_each_pair's_order": {"agree": 3, "disagree": 0}, "mean_difference": -0.1, "mean_absolute_difference_as_percent_of_the_mean_size": 0.9, "mean_absolute_difference_in_changes_between_members_as_percent_of_their_mean_size": 15.6}, "HSE06 against r²SCAN+rVV10": {"on_each_member's_sign": {"agree": 3, "disagree": 0}, "on_each_pair's_order": {"agree": 3, "disagree": 0}, "mean_difference": -0.3, "mean_absolute_difference_as_percent_of_the_mean_size": 1.7, "mean_absolute_difference_in_changes_between_members_as_percent_of_their_mean_size": 0.0}}}]}